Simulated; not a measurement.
{"formula": "Cs3YU2Se6", "space_group": "C2/m", "property": "electric field gradients and quadrupole couplings", "method": {"name": "r²SCAN+rVV10", "program": "dft", "known_error": "In our tests on 74 crystals, none a known magnet or with a U, 83 quadrupole couplings lay typically 10% from the measured ones, but small ones can be far off, and in four salts with nearly degenerate d orbitals Fe's Mössbauer splittings were mostly 1.6 to 3 times too large."}, "notes": ["The gradients are for atoms at rest. Vzz is the tensor's principal value of largest size. A coupling is the size of eQVzz/h, for the isotope's tabulated quadrupole moment Q (Stone, IAEA, INDC(NDS)-0833, 2021). A site's number counts its element's sites in the structure's order.", "Spin–orbit coupling is left out, which can move the gradients at and beside U. In our tests it moved some heavy elements' by next to nothing, and Bi's in Bi₂Se₃ by over half.", "The remaining notes are on the crystal's structure and ground state.", "A partly filled 5f shell has several states in r²SCAN, and a calculation can end in one that is up to 0.1 eV per atom above the lowest, with another gap and another ranking of the magnetic orders.", "The ground state's moments on uranium are the spins alone, without the orbital moments that spin–orbit coupling brings. The real moments on uranium, and their order, may be quite different, or they may vanish.", "r²SCAN puts the filled 5f levels of uranium too high and the empty ones too low, so the real gap may be much wider than r²SCAN's.", "The ground state's band edges weren't searched for again with spin–orbit coupling, so its gap with that may be too wide. The ground state's two gaps alone don't show whether spin–orbit coupling has inverted the bands.", "With spin–orbit coupling a gap in r²SCAN+rVV10 is usually too narrow, unless the bands are inverted, so it needn't be nearer the real one than the gap without.", "r²SCAN+rVV10 can choose the wrong magnetic order, or give one to a crystal that really has none."], "values": {"sites": {"Cs1": {"Vzz_1e21_V_per_m2": -13.8, "asymmetry": 0.02, "Vzz_axis": "at 42° to its shortest bond (to Se)", "isotope": "133Cs", "quadrupole_coupling_size_MHz": 1.15, "highest_NQR_line_MHz": 0.246}, "Cs2": {"Vzz_1e21_V_per_m2": -13.8, "asymmetry": 0.02, "Vzz_axis": "at 42° to its shortest bond (to Se)", "isotope": "133Cs", "quadrupole_coupling_size_MHz": 1.14, "highest_NQR_line_MHz": 0.245}, "Y": {"Vzz_1e21_V_per_m2": 1.12, "asymmetry": 0.09}, "U": {"Vzz_1e21_V_per_m2": null}, "Se1": {"Vzz_1e21_V_per_m2": 2.05, "asymmetry": 0.26}, "Se2": {"Vzz_1e21_V_per_m2": 2.02, "asymmetry": 0.23}}}, "structure": {"cell": {"a": 7.436, "b": 12.88, "c": 8.711, "beta": 106.54}, "sites": [["Cs", "2a", 0, 0, 0], ["Cs", "4g", 0, 0.3323, 0], ["Y", "2d", 0, 0.5, 0.5], ["U", "4h", 0, 0.1665, 0.5], ["Se", "4i", 0.2367, 0, 0.6905], ["Se", "8j", 0.2268, 0.3365, 0.6899]], "relaxed_in": "r²SCAN+rVV10", "starting_structure": "a calculated one from the Alexandria database"}, "ground_state": {"method": "r²SCAN+rVV10", "program": "dft", "energy_above_hull_meV_per_atom": 4, "magnetic_order": "antiferromagnetic"}, "notes_on_the_results": {"notes": ["In 10²¹ V/m², Vzz comes out as +8.94 (asymmetry 0.04) at U. That isn't given as a value, since the f shell may be partly filled, and this calculation can't be relied on for which of its orbitals are filled.", "The gradients are those of the magnetic state, whose order, uneven filling of the orbitals or slight distortion can give a site a gradient or an asymmetry that the structure's symmetry forbids. Where it makes a site's atoms differ, the largest is given. Vzz runs from +1.94 to +2.02 at Se2. An NQR line leaves out the hyperfine field of that order, which would split it."]}, "run_times": {"this_property": ["r²SCAN+rVV10 single point with electric field gradients (24 atoms, 60 k-points, spin-polarised): 8.5 min on 16 vCPUs (Intel Xeon).", "r²SCAN+rVV10 single point with electric field gradients (24 atoms, 60 k-points, spin-polarised): 34 min on 32 vCPUs (Intel Xeon).", "r²SCAN+rVV10 single point with electric field gradients, with its SCF unconverged (24 atoms, 60 k-points, spin-polarised): 16 min on 16 vCPUs (Intel Xeon).", "Together these used 25 vCPU-hours."]}}